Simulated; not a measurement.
{"formula": "Na2In2B2P4O16(OH)2", "space_group": "P2_1/c", "property": "band gap under pressure", "method": {"name": "r²SCAN, from cells of slightly less and more volume with the shape and atoms relaxed, at 0 K", "program": "dft", "known_error": "In our tests of r²SCAN on nine mostly stiff crystals without moments, the gap's dE/d ln V was on average 1.0 eV from the measured one and its dE/dP 7 meV per GPa, though a soft crystal's error per GPa can be many times that."}, "notes": ["The remaining notes are on the crystal's structure and ground state.", "The gap in r²SCAN is typically 20 to 30% too narrow, by our tests."], "caution": "The crystal's structure or ground state is in some doubt; see the notes after the results.", "values": {"gap_slope_with_pressure_meV_per_GPa": 52.0, "gap_slope_with_log_volume_eV": -3.47, "least_direct_gap_slope_with_log_volume_eV": -3.45, "hydrostatic_bulk_modulus_GPa": 66.8}, "structure": {"cell": {"a": 5.184, "b": 16.823, "c": 8.98, "beta": 121.24}, "sites": [["Na", "4e", 0.0221, 0.1618, 0.1641], ["In", "4e", 0.4771, 0.6598, 0.7992], ["H", "4e", 0.2711, 0.0289, 0.5206], ["B", "4e", 0.3518, 0.5242, 0.2432], ["P", "4e", 0.2328, 0.6689, 0.078], ["P", "4e", 0.2609, 0.0873, 0.9326], ["O", "4e", 0.0164, 0.6357, 0.6197], ["O", "4e", 0.0588, 0.1993, 0.5795], ["O", "4e", 0.1487, 0.5861, 0.1248], ["O", "4e", 0.1777, 0.0132, 0.8115], ["O", "4e", 0.3432, 0.7199, 0.2405], ["O", "4e", 0.362, 0.0572, 0.1199], ["O", "4e", 0.4231, 0.0318, 0.6432], ["O", "4e", 0.487, 0.6588, 0.0398], ["O", "4e", 0.4852, 0.6329, 0.5665]], "relaxed_in": "r²SCAN", "starting_structure": "a measured one from the Crystallography Open Database"}, "ground_state": {"method": "r²SCAN", "program": "dft", "energy_above_hull_meV_per_atom": 0, "band_gap_eV": 5.18, "magnetic_order": "none"}, "notes_on_the_results": {"notes": ["With 2% less and more volume (steps of 0.02 in ln V), and the shape and atoms relaxed, the pressure changes by +1.40 and −1.27 GPa, which is a bulk modulus of 66.8 GPa. Each 1% of volume changes a by 0.36%, b by 0.22% and c by 0.36%, and the angles too.", "The r²SCAN gap changes by +69 meV when squeezed and by −70 meV when stretched, so dE/d ln V is −3.47 eV and dE/dP is 52.0 meV per GPa.", "The least direct gap changes by +68 meV when squeezed and by −70 meV when stretched, so its dE/d ln V is −3.45 eV and its dE/dP is 51.6 meV per GPa.", "The remaining notes are on the crystal's structure and ground state.", "Learned potentials relaxed some other structures of this formula and put them higher, and DFT didn't calculate them, so one may still be lower."]}, "run_times": {"this_property": ["r²SCAN relaxation in a fixed cell, 7 runs (60 atoms, 72 k-points): from 50 s (2 steps) to 91 s (8 steps) on 16 vCPUs, summing to 8.3 min.", "r²SCAN single point with band energies, 3 runs (60 atoms, 18 k-points, bands at 52 k-points): 31 to 50 s each on 16 vCPUs (Intel Xeon), summing to 1.9 min.", "Together these used 2.7 vCPU-hours."]}}